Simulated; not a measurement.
{"formula": "SrIr2Si2", "space_group": "Fddd", "property": "optical response and colour of a metal", "method": {"name": "r²SCAN", "program": "dft", "known_error": "In our tests on 21 metals, its reflectance near 633 nm missed the measured one by 4 percentage points in the median, but by 19 to 28 in copper, TiN and AuAl₂, and in an earlier test by 38 in VN."}, "notes": ["The spectrum is that of independent particles, without local fields or spin–orbit coupling. The free electrons' damping isn't calculated, but taken as 0.1 eV. The transitions between bands are smeared by 0.1 eV, and their lifetimes, which would smooth peaks and dips, are left out.", "A reflectance is a flat surface's at normal incidence, and the colour is that of its mirror reflection in daylight. They and ε are means over polarisations. The film is free-standing and has that mean ε, and the sunlight is AM1.5G. The sphere is far smaller than the wavelength, and a value for a range is a mean over photon energy. The dip is the lowest clear local minimum from 390 to 750 nm, and its place is only rough.", "The lowest plasmon is taken as the first energy at which ε₁ rises through zero with an ε₂ under 2, or under 5 if that zero is sharp. The strongest peak of energy loss can lie far higher. Over 8 eV ε₁ often grazes zero, so the plasmon can be many eV wide, and another zero could have counted. Its energy hasn't been tested against measurement."], "structure": {"origin_choice": 2, "cell": {"a": 6.062, "b": 10.094, "c": 12.6}, "sites": [["Sr", "8a", 0.125, 0.125, 0.125], ["Ir", "16g", 0.125, 0.125, 0.505], ["Si", "16f", 0.125, 0.4424, 0.125]], "relaxed_in": "r²SCAN", "starting_structure": "a calculated one from the Alexandria database"}, "values": {"unscreened_plasma_energy_of_free_electrons_eV": 2.27, "least_unscreened_plasma_energy_over_polarisations_eV": 1.6, "polarisation_of_plasmon_and_onset": "along c", "lowest_plasmon_eV": 16.85, "interband_onset_eV": null, "reflectance_percent": {"450 nm": 37, "550 nm": 32, "633 nm": 38, "650 nm": 39}, "permittivity_at_633_nm": {"ε1": 2.1, "ε2": 9.9}, "dip_in_reflectance": {"wavelength_nm": 560, "reflectance_percent": 31}, "interband_ε2": {"0.5 eV": 38, "0.75 eV": 28, "1 eV": 23, "1.25 eV": 18, "1.5 eV": 13, "2 eV": 9.4, "3 eV": 10, "5 eV": 7.5}, "colour_CIELAB": {"L*": 64, "a*": 6, "b*": -3, "C*": 6}, "sunlight_absorbed_by_an_opaque_piece_percent": 56, "daylight_through_a_10_nm_film_percent": 47, "width_of_hyperbolic_range_eV": 0.0, "absorption_of_a_small_sphere_in_water_um2_per_um3": {"400 to 700 nm": 15, "700 to 1350 nm": 8.3}, "mean_interband_ε2_from_800_to_2500_nm": 23}, "ground_state": {"method": "r²SCAN", "program": "dft", "energy_above_hull_meV_per_atom": 10, "magnetic_order": "none"}, "notes_on_the_results": {"notes": ["The free electrons' plasma energy is 2.27 eV (2.4 along a, 1.6 along b and 2.7 along c). The plasmon is given for light polarised along c, where the crystal conducts best. That polarisation's ε₁ first rises through zero at 1.92 eV, but with an ε₂ of 12 that is too damped to count as a plasmon. The lowest zero that is sharp, or has little loss, is the plasmon at 16.85 eV.", "Up to 8 eV, the mean ε₂ of the transitions between bands has local peaks of 11 at 3.2 eV and 7.8 at 6.7 eV. For light polarised along c, the ε₂ of the transitions between bands is already over 1 at 0.3 eV, the lowest energy that is looked at, so no onset is given. A clear window, in which it stays under 1 just above the plasmon, is looked for only where the plasmon lies under 5 eV.", "At 633 nm, by axis, ε is 2.9 + 6.9i along a, 2.8 + 11i along b and 0.53 + 12i along c. Depending on the polarisation, it reflects 30% along a, 40% along b and 44% along c, a contrast of 14 points.", "Between 0.5 and 5 eV, a small sphere of it in water absorbs with its most prominent peak at 2.07 eV, where its cross-section for each volume is 16 μm² per μm³ and ε is 2.5 + 7.4i for the polarisation that absorbs most. By 5 eV that cross-section has risen further, to 39. The sphere's plasmon needs ε₁ near −3.5 and a small ε₂.", "From 0.32 eV to 1.92 eV, ε₁ is negative for one polarisation and positive for another, and that is the widest of several such stretches. But to count as hyperbolic it has to be larger in size than ε₂ in both, and no such range is 0.05 eV wide. Within that stretch it comes nearest at 0.50 eV, where ε is −20 + 35i along a, 11 + 19i along b and −34 + 73i along c.", "The remaining notes are on the crystal's structure and ground state.", "The crystal lies 10 meV per atom above another structure of this formula, one built by analogy with a form of BaIr₂Si₂, in space group P2_1/c."]}, "run_times": {"this_property": ["r²SCAN single point with independent-particle optics (10 atoms, 360 k-points, 139 bands, k·p interpolation between the k-points): 2.0 min on 4 vCPUs (AMD EPYC)."]}}